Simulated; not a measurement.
{"material": "amorphous Zn₇₉Hf₂₁ oxide", "family": "amorphous oxide semiconductors", "design": {"base": "Zn", "second": "Hf", "second_percent": 21, "third": null, "third_percent": 0, "fourth": null, "fourth_percent": 0}, "nominal_atomic_percent": {"Hf": 9.5, "O": 54.75, "Zn": 35.75}, "method": "One cell of this glass, which learned potentials quenched from the melt and DFT then relaxed. One cell's values scatter about the glass's. Springs kept the hot anions from pairing. So fast a quench leaves more disorder than a real glass has, and the composition may really crystallise or unmix. VASP then calculated the cells in r²SCAN+rVV10 at one k-point, without spin. A cell counts as relaxed if no force is over 0.15 eV/Å. A learned potential proposes how the ions follow a strain or a field, and directions in which it slides are pinned. That can leave one cell's modulus a fifth too high. The moduli are Voigt's averages, an upper bound. Neighbours are counted within 1.32 times the cation's usual distance to its three nearest anions, and their means are over the cations. The mean bond length averages each kind of bond's median. The formation energy is from the elements' crystals and molecules, whose runs had their own cutoff and k-meshes, with no correction. The electrons' responses are plain r²SCAN's. ε∞ is from our DFT code, by perturbation theory on a 3×3×3 mesh, with the cells as VASP had relaxed them. The ions' part of κ is VASP's, with Born charges from a finite field at one k-point. The spectrum is VASP's, of independent electrons on a 3×3×3 mesh, with the empty bands raised by HSE06's shift. Tauc's line is fitted where α is 30,000 to 200,000 per cm, and no gap is given where it ends well below the cells' lowest transitions. The index is at 633 nm, from our DFT code's ε∞, with that spectrum's dispersion.", "check_against_measurements": {"summary": "Against measurements on dense films and bulk glasses of oxides and oxynitrides, this method's mean error, and its root-mean-square error in a change, were: density 1% low and 5% (45 cases); Young's modulus 18% low and 21% (29 cases); index 1% high and 3% (34 cases); dielectric constant κ 3% low and 37% (76 cases); Tauc gap 13% low and 23% (31 cases, and 1 with no value). Over amorphous materials of all sorts, they were 1% high and 2% for 50 bond lengths, and 1% high and 13% for 53 coordination numbers. No formation energy or thermal conductivity was compared. Those cases had ε∞ from VASP's finite field at one k-point, so the index and κ with our DFT code's ε∞ haven't been compared with measurements.", "properties": {"density": {"bar": "met", "least_change_taken_as_resolved": "12%"}, "Young's modulus": {"bar": "missed, with an error in a change of 21% (23% among films), against a bar of 11% and 64% for predicting no change", "least_change_taken_as_resolved": "26%"}, "refractive index": {"bar": "missed, with an error in a change of 4.1% among films, against a bar of 3.5% and 19% for predicting no change", "least_change_taken_as_resolved": "7%"}, "dielectric constant κ": {"bar": "missed, with an error in a change of 37% (45% among films), against a bar of 15% and 90% for predicting no change", "least_change_taken_as_resolved": "57%"}, "mean bond length": {"bar": "missed, with an error in a change of 2.7% among films, against a bar of 2% and 22% for predicting no change", "least_change_taken_as_resolved": "4%"}, "mean coordination number": {"bar": "missed, with an error in a change of 13% (15% among films), against a bar of 10% and 69% for predicting no change", "least_change_taken_as_resolved": "17%"}}}, "atoms_in_the_cell": {"Hf": 10, "O": 56, "Zn": 36}, "density_g_per_cm3": 6.848, "youngs_modulus_gpa": 115.612, "mean_coordination": 4.739, "mean_bond_length_angstrom": 2.034, "formation_energy_ev_per_atom": -2.164, "static_dielectric_constant": 15.167, "refractive_index": 2.099, "bulk_modulus_gpa": 120.202, "shear_modulus_gpa": 43.148, "electronic_dielectric_constant": 4.235, "hse06_gap_between_levels_at_gamma_ev": 3.04, "failures": [], "structure_from_the_learned_potential": {"cubic_cell_side_angstrom": 10.787, "positions_angstrom": {"Hf": [[7.039, 7.346, 2.327], [2.859, 4.349, 10.255], [7.261, 1.939, 2.87], [2.038, 8.144, 6.05], [10.752, 5.955, 0.412], [4.874, 4.29, 2.141], [5.143, 9.658, 1.196], [9.902, 2.684, 10.553], [8.842, 4.799, 2.5], [0.517, 2.973, 7.576]], "O": [[0.733, 7.733, 1.222], [7.6, 3.683, 6.424], [6.175, 9.394, 5.526], [4.027, 5.8, 9.227], [7.843, 6.008, 3.828], [7.186, 0.93, 7.105], [4.887, 4.445, 4.158], [6.268, 1.848, 4.651], [6.444, 0.07, 2.455], [4.373, 0.263, 7.982], [7.807, 2.355, 9.832], [1.713, 6.29, 10.139], [2.939, 4.342, 1.603], [0.358, 7.383, 4.588], [0.363, 4.042, 5.881], [8.739, 1.592, 1.319], [9.839, 3.809, 8.688], [6.676, 8.648, 8.525], [8.907, 6.754, 1.486], [5.464, 8.471, 2.887], [3.368, 8.563, 7.452], [0.777, 4.008, 0.01], [3.084, 2.203, 10.047], [8.513, 7.149, 6.344], [0.768, 7.086, 7.28], [5.127, 2.26, 2.149], [5.638, 6.047, 1.532], [0.063, 4.969, 2.374], [9.529, 9.584, 7.833], [5.8, 0.227, 10.606], [10.126, 1.722, 6.265], [1.416, 1.902, 3.732], [0.61, 1.658, 1.143], [9.559, 6.899, 9.588], [0.325, 9.94, 2.676], [8.942, 3.197, 3.7], [5.174, 3.27, 7.527], [4.11, 8.499, 10.557], [6.851, 5.553, 9.435], [7.057, 3.826, 1.984], [4.948, 3.81, 0.001], [3.933, 0.22, 4.938], [2.693, 6.106, 6.069], [2.061, 1.607, 7.15], [6.678, 8.301, 0.57], [2.874, 8.225, 4.204], [1.572, 9.926, 9.638], [3.504, 10.662, 1.843], [8.436, 8.67, 3.213], [9.019, 9.76, 10.746], [2.066, 4.077, 8.345], [5.84, 6.147, 6.414], [0.008, 1.437, 9.175], [8.611, 0.686, 4.055], [1.293, 10.043, 6.089], [9.066, 4.47, 0.412]], "Zn": [[2.161, 0.961, 5.301], [6.926, 3.987, 10.699], [6.643, 7.887, 6.69], [5.706, 3.404, 5.622], [2.476, 10.42, 7.859], [2.306, 6.092, 8.114], [10.63, 2.729, 4.549], [3.696, 2.175, 8.1], [5.454, 5.153, 8.088], [4.536, 0.953, 3.336], [4.776, 1.819, 0.178], [9.78, 8.792, 1.601], [7.052, 2.633, 8.081], [1.668, 0.984, 10.364], [5.427, 0.383, 6.303], [4.304, 5.798, 5.295], [7.66, 5.439, 5.747], [9.816, 7.602, 7.737], [9.925, 0.643, 2.592], [7.669, 10.147, 7.914], [4.766, 9.274, 8.775], [4.517, 9.113, 4.459], [8.028, 8.083, 10.01], [5.257, 6.74, 10.483], [1.761, 0.429, 2.368], [8.226, 1.913, 5.674], [7.686, 0.49, 0.042], [2.138, 8.201, 10.527], [0.794, 5.752, 5.483], [10.393, 10.711, 6.574], [10.428, 10.199, 9.497], [7.327, 10.007, 4.077], [1.319, 8.199, 3.037], [9.254, 7.575, 4.576], [8.669, 5.226, 9.012], [1.276, 3.4, 2.061]]}}, "structure_relaxed_by_dft": {"cubic_cell_side_angstrom": 10.687, "positions_angstrom": {"Hf": [[7.057, 7.275, 2.287], [2.856, 4.326, 10.208], [7.157, 1.972, 2.932], [1.911, 8.04, 5.937], [10.5, 5.857, 0.071], [4.876, 4.311, 2.128], [5.132, 9.536, 1.213], [9.893, 2.598, 10.603], [8.891, 4.721, 2.662], [0.442, 2.929, 7.567]], "O": [[0.731, 7.516, 1.082], [7.749, 3.939, 6.853], [6.126, 9.367, 5.575], [3.954, 5.762, 9.105], [7.777, 5.965, 3.823], [7.076, 1.026, 7.142], [4.684, 4.528, 4.113], [6.289, 2.038, 4.773], [6.347, 0.095, 2.598], [4.309, 0.344, 8.0], [7.813, 2.37, 9.859], [1.642, 6.132, 9.896], [2.954, 4.414, 1.632], [0.374, 7.303, 4.509], [0.24, 4.145, 5.999], [8.672, 1.486, 1.494], [9.984, 3.995, 8.919], [6.565, 8.594, 8.431], [8.955, 6.608, 1.507], [5.494, 8.37, 2.928], [3.452, 8.625, 7.075], [0.821, 3.975, 0.264], [3.061, 2.181, 10.079], [8.381, 7.073, 6.267], [0.903, 7.351, 7.488], [5.11, 2.278, 2.202], [5.651, 6.029, 1.447], [0.181, 4.635, 3.104], [9.413, 9.552, 7.478], [5.818, 0.238, 10.603], [9.985, 1.746, 6.307], [1.386, 1.892, 3.699], [0.634, 1.544, 1.116], [9.351, 6.748, 9.311], [0.379, 9.724, 2.599], [8.72, 3.096, 3.899], [5.087, 3.265, 7.448], [4.092, 8.416, 10.436], [6.807, 5.564, 9.316], [7.032, 3.838, 2.08], [4.98, 3.799, 0.002], [3.913, 0.251, 4.921], [2.503, 5.943, 5.928], [1.987, 1.553, 7.07], [6.728, 8.303, 0.589], [3.012, 7.828, 4.108], [1.571, 9.794, 9.437], [3.471, 10.505, 1.86], [8.426, 8.62, 3.124], [9.015, 9.638, 10.482], [2.123, 3.893, 8.312], [5.639, 6.116, 6.22], [10.675, 1.442, 9.113], [8.713, 0.453, 4.36], [1.147, 9.922, 5.763], [9.083, 4.331, 0.673]], "Zn": [[2.097, 0.925, 5.235], [7.005, 4.104, 10.673], [6.51, 7.788, 6.643], [5.283, 3.469, 5.559], [2.426, 10.332, 7.662], [2.167, 5.854, 7.889], [10.547, 2.785, 4.614], [3.557, 2.224, 8.078], [5.367, 5.172, 7.952], [4.461, 0.898, 3.273], [4.808, 1.829, 0.178], [9.764, 8.665, 1.427], [6.846, 2.616, 8.197], [1.699, 0.879, 10.245], [5.355, 0.452, 6.322], [4.108, 6.17, 4.936], [7.446, 5.375, 5.647], [9.751, 7.578, 7.533], [9.771, 0.427, 2.722], [7.597, 10.068, 7.761], [4.665, 9.213, 8.648], [4.467, 9.034, 4.516], [7.901, 7.965, 9.792], [5.217, 6.673, 10.312], [1.724, 0.396, 2.326], [8.113, 2.13, 5.798], [7.721, 0.451, 0.036], [2.101, 8.037, 10.262], [0.942, 5.428, 4.815], [9.999, 10.555, 5.856], [10.337, 10.135, 9.095], [7.264, 9.851, 4.104], [1.361, 7.976, 2.905], [9.184, 7.548, 4.551], [8.474, 5.056, 8.364], [1.383, 3.333, 2.156]]}}, "run_times": ["r²SCAN response to a field in our DFT code, 4 runs (97 to 102 atoms): 29 to 34 s each on one H100."]}